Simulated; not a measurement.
{"formula": "LiAgTcCl6", "space_group": "P-31c", "property": "orbital make-up of the electronic states", "method": {"name": "r²SCAN, with Löwdin's projections of the states", "program": "our DFT code", "known_error": "In our tests on 61 crystals, our DFT code and VASP agreed within 0.05 eV on a centre and 1 point on a share nine times in ten, but another choice of orbitals often changes a share by 10 to 60% of itself, and typically moves a centre by 0.1 eV, or by 0.3 for an early metal's d and 0.7 for a metal's p."}, "notes": ["Our DFT code projects the states on free atoms' orbitals, made orthogonal by Löwdin's method, and our own script averages over energy, so counts and shares are approximate.", "A shell's centre is the mean energy of the middle 80% of its filled states, over all its element's atoms, and its marks are the means around their 10% and 90% points. Its count includes its share of the bonds, so a formally empty shell has one too.", "Energies are from the valence-band top, and states are counted down to −12 eV, or −17 for Cl 3p. A shell may have gaps between its marks, so its centre is a mean and needn't be a level. Weight in a distant band can pull a mark far out, and the centre too.", "The shares of the highest filled and the lowest empty state are means over any states that are degenerate with them. Those within 0.3 eV can differ, since a flatter band nearby can outweigh that state.", "The rest of the states lies in shells that aren't named, such as most elements' outer s, or in no orbital, as between the atoms. Most metals' empty p shells aren't projected on, so their neighbours' counts and shares take in part of that weight.", "The remaining notes are on the crystal's structure and ground state.", "r²SCAN can choose the wrong magnetic order, or give one to a crystal that really has none."], "caution": "The crystal's structure or ground state is in some doubt; see the notes after the results.", "values": {"filled_shells": {"Ag 4d": {"electrons_per_atom": 9.9, "centre_eV": -1.82, "lower_mark_eV": -3.3, "upper_mark_eV": -0.5}, "Tc 4d": {"electrons_per_atom": 5.1, "centre_eV": -3.16, "lower_mark_eV": -4.8, "upper_mark_eV": -0.5}, "Cl 3p": {"electrons_per_atom": 5.5, "centre_eV": -2.69, "lower_mark_eV": -4.6, "upper_mark_eV": -0.9}}, "shares_within_0.3_eV_of_the_valence_band_top_percent": {"Cl 3p": 48, "Ag 4d": 34, "Tc 4d": 17, "the rest": 2}, "shares_within_0.3_eV_of_the_conduction_band_bottom_percent": {"Tc 4d": 76, "Cl 3p": 19, "Ag 4d": 1, "the rest": 4}, "shares_of_the_highest_filled_state_percent": {"Cl 3p": 50, "Ag 4d": 31, "Tc 4d": 18, "the rest": 1}, "shares_of_the_lowest_empty_state_percent": {"Tc 4d": 77, "Cl 3p": 16, "Ag 4d": 1, "the rest": 7}}, "structure": {"cell": {"a": 6.296, "c": 11.722}, "sites": [["Li", "2c", "1/3", "2/3", 0.25], ["Ag", "2b", 0, 0, 0], ["Tc", "2d", "2/3", "1/3", 0.25], ["Cl", "12i", 0.0196, 0.3655, 0.6336]], "relaxed_in": "r²SCAN", "starting_structure": "a calculated one from the Alexandria database"}, "ground_state": {"method": "r²SCAN", "program": "our DFT code", "energy_above_hull_meV_per_atom": 2, "magnetic_order": "antiferromagnetic"}, "notes_on_the_results": {"notes": ["The remaining notes are on the crystal's structure and ground state.", "Without a U, the gap in r²SCAN of a compound with moments on an open d shell can be several times too narrow."]}, "run_times": {"this_property": ["Our DFT code, r²SCAN single point with density of states (36 atoms, 36 k-points, 225-point k-mesh for the density of states, spin-polarised): 4.4 min on 16 vCPUs (Intel Xeon)."]}}